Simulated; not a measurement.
{"material": "AlN with Gd on 33.3% of the cation sites, as a (0001) film at -2% biaxial strain", "series": ["AlN with 16 X on cation sites, in a cell of 48 formula units, as a film at -2% strain: the element X changes", "AlN with n Gd on cation sites, in a cell of 48 formula units, as a film at -2% strain: the number n changes", "AlN with 16 Gd on cation sites, in a cell of 48 formula units, as a film: the strain changes"], "method": "Plane-wave PAW DFT in our DFT code, with static nuclei, in a neutral periodic cell of 48 formula units, Al32Gd16N48. Structures were searched with the learned potential PET-MAD, which also proposed the steps, and relaxed on r²SCAN+rVV10's forces at the k-point (¼, ¼, ¼). Values in r²SCAN, PBEsol and LDA are each relaxed again in that functional, on its own lattice, and HSE06's are single points on the r²SCAN+rVV10 structures. Energies, gaps and charges are taken on four k-points that include Γ, after a search for lower electronic states, which also tries spin in the main method, and in the others if the gap is narrow. A gap is between the last filled and the first empty level there, a defect's included. The smooth cutoff is centred at 570 eV, or 510 eV in HSE06. The film is a bulk cell with no surfaces, whose plane is held at this strain from the same composition's stress-free wurtzite phase (positive is tensile). Its height is free. The cations are in one fixed quasi-random arrangement. The 4f shell of Gd is held in the core. Coordinations are Hoppe's effective ones, with their weighted bond lengths. The dopants' and vacancies' sites aren't searched again in the reversed state, so it can differ in energy. Uniform reversal is a climbing elastic band on which the columns of atoms along c are held in step. The atoms are otherwise free. A barrier is its top over the starting state. That top wasn't tested for a second unstable direction, so a lower way may lie beside it. The polarisation is half the charge that a reversal moves along c, by Berry phases. Those phases, and the images' and the reversed state's energies, are at (¼, ¼, ¼). The steepest slope is the field along c at which the band's own path would run downhill throughout. Nothing is relaxed in a field, so it only estimates the intrinsic coercive field. Real films switch by nuclei and moving walls, at lower fields. The free path holds no atoms, and its barrier depends on the cell's size. It was searched with PET-MAD, on which its way between the saddles rests. The other methods have only the saddle that is highest in the main one.", "known_errors": ["The checks against measurements give mean differences, for r²SCAN+rVV10 unless another method is named. Our marks were set beforehand. A value's is in brackets, and changes between compositions or stresses have to be within 50% of their size, with 80% going the right way.", "The polarisation, against the remanent one of AlScN, AlBN, AlYN, AlGdN, GaScN and ZnMgO films: 7% off on 15 values (mark 10%); the changes are 37% off; 6 of 6 go the right way. This met our marks.", "The steepest slope of a uniform reversal's energy against its polarisation, in stress-free cells, against alloy films' coercive fields: 4.0 times as large on 9 values (mark 50%). This missed our marks. In clamped AlScN it's 6 times. Films switch by nuclei and moving walls.", "That slope's relative changes, against those of coercive fields: the changes are 39% off; 12 of 14 go the right way. This met our marks.", "Barriers have no measured values. Other dopants weren't checked, nor the effects of vacancies.", "VASP's r²SCAN+rVV10 differs by 1% on 6 barriers (of 228 meV per formula unit on average).", "In undoped crystals, on 24 barriers (of 409 meV per formula unit on average), the differences from the RPA are 3% for r²SCAN+rVV10, 4% for r²SCAN, 8% for PBEsol, 4% for LDA and 2% for HSE06.", "The free path is searched twice, the second time harder, and the lower sound one is kept. ", "Our DFT code warns that the Berry phases' mesh is coarse, but 2×2×4 k-points changed 7 polarisations by 0.2% at most.", "Another quasi-random arrangement of the dopants changed 12 uniform barriers by 4% on average, and 19 meV per formula unit at most."], "doubts": ["Some of these results are doubtful; see the notes after them."], "starting_state": {"r²SCAN+rVV10": {"a_A": 3.283, "c_A": 5.341, "c_over_a": 1.627, "mean_u": 0.3805, "least_and_most_buckling_of_a_column_A": [0.34, 0.86], "volume_per_cation_site_A3": 24.92, "by_element": {"Al": {"coordination": 3.9, "bond_A": 1.91, "bader_charge_e": 2.48}, "Gd": {"coordination": 4.0, "bond_A": 2.245, "bader_charge_e": 1.84}, "N": {"coordination": 3.3, "bond_A": 1.951, "bader_charge_e": -2.27}}, "mean_stress_in_the_plane_GPa": -5.2}, "gap_eV": {"r²SCAN+rVV10": 3.04, "HSE06": 3.76}}, "uniform_reversal": {"by the layered hexagonal structure": {"motion": "Each buckled layer flattens, and buckles the other way.", "barrier_meV_per_formula_unit": {"r²SCAN+rVV10": 473.5, "r²SCAN": 460.6, "PBEsol": 444.9, "LDA": 465.0, "HSE06": 461.0}, "polarisation_uC_per_cm2": {"r²SCAN+rVV10": 119.1, "r²SCAN": 118.6, "PBEsol": 118.2, "LDA": 120.3}, "steepest_slope_as_a_field_there_and_back_MV_per_cm": {"r²SCAN+rVV10": [42.9, 41.5], "r²SCAN": [41.9, 41.6], "PBEsol": [39.6, 38.4], "LDA": [41.6, 40.4]}, "reversed_state's_energy_meV_per_formula_unit": {"r²SCAN+rVV10": 5.1, "r²SCAN": 5.2, "PBEsol": 4.4, "LDA": 4.5}, "r²SCAN+rVV10": {"anions'_mean_travel_against_the_cations_A": 1.272, "effective_charge_of_an_anion_over_that_travel_e": -2.91, "images": {"charge_switched_uC_per_cm2": [0.0, 1.8, 9.7, 30.0, 56.4, 85.9, 117.0, 149.6, 180.9, 208.8, 229.7, 237.3, 238.3], "energy_meV_per_formula_unit": [0.0, 7.0, 52.4, 184.2, 340.3, 443.2, 473.2, 443.2, 342.8, 186.6, 54.4, 11.3, 5.1], "largest_force_left_eV_per_A": 0.03}}, "top": {"r²SCAN+rVV10": {"a_A": 3.283, "c_A": 5.412, "c_over_a": 1.648, "mean_u": 0.4975, "least_and_most_buckling_of_a_column_A": [-0.01, 0.06], "volume_per_cation_site_A3": 25.25, "by_element": {"Al": {"coordination": 3.4, "bond_A": 1.829, "bader_charge_e": 2.47}, "Gd": {"coordination": 3.9, "bond_A": 2.218, "bader_charge_e": 1.87}, "N": {"coordination": 2.6, "bond_A": 1.854, "bader_charge_e": -2.27}}, "mean_stress_in_the_plane_GPa": -19.4}, "gap_eV": {"r²SCAN+rVV10": 2.07, "HSE06": 2.73}}}}, "lowest_free_path_found": {"search": "PET-MAD relaxed 10 paths, towards 1 reversed state. The one that was kept, by its r²SCAN+rVV10 top, began as the route by the layered hexagonal structure, taken by single columns. It has 13 high summits in PET-MAD, of which r²SCAN+rVV10 refined 5.", "barrier_meV_per_formula_unit": {"r²SCAN+rVV10": 21.7, "r²SCAN": 16.6, "PBEsol": 24.6, "LDA": 27.5, "HSE06": 13.6}, "PET-MAD": {"deepest_well_on_the_way_under_both_polar_states_meV_per_formula_unit": 16}, "r²SCAN+rVV10": {"barrier_eV_per_cell": 1.04, "barrier_over_the_lowest_uniform_one": 0.05, "columns_at_the_top": {"under a fifth of the way": 17, "on their way": 1, "over four fifths of the way": 6}}, "top": {"r²SCAN+rVV10": {"a_A": 3.283, "c_A": 5.46, "c_over_a": 1.663, "mean_u": 0.4484, "least_and_most_buckling_of_a_column_A": [-0.8, 0.91], "volume_per_cation_site_A3": 25.48, "by_element": {"Al": {"coordination": 3.9, "bond_A": 1.902, "bader_charge_e": 2.48}, "Gd": {"coordination": 4.0, "bond_A": 2.251, "bader_charge_e": 1.86}, "N": {"coordination": 3.2, "bond_A": 1.942, "bader_charge_e": -2.27}}, "mean_stress_in_the_plane_GPa": -4.4}, "gap_eV": {"r²SCAN+rVV10": 3.05, "HSE06": 3.75}}}, "changes": {"from": "AlN with Gd on 33.3% of the cation sites, as a (0001) film at 0% biaxial strain", "the barrier to uniform reversal by the layered hexagonal structure, in meV per formula unit": {"r²SCAN+rVV10": 99.1, "r²SCAN": 92.1, "PBEsol": 103.3, "LDA": 109.9, "HSE06": 92.6, "methods_agree_on_the_sign": "yes"}, "the barrier on the lowest free path found, in meV per formula unit": {"r²SCAN+rVV10": -3.9, "r²SCAN": -4.8, "PBEsol": -2.3, "LDA": -2.2, "HSE06": -4.8, "methods_agree_on_the_sign": "yes"}, "the polarisation that reverses by the layered hexagonal structure, in μC/cm²": {"r²SCAN+rVV10": 10.7, "r²SCAN": 10.4, "PBEsol": 11.1, "LDA": 11.5, "methods_agree_on_the_sign": "yes"}}, "r²SCAN+rVV10_structure_at_the_top_by_the_layered_hexagonal_structure": {"cell_A": [[9.848, 0.0, 0.0], [0.0, 11.372, 0.0], [0.0, 0.0, 10.823]], "fractional_positions": {"Al": "0.0213 0.0419 0.9827; 0.1737 0.2573 0.9669; 0.9962 0.1602 0.2889; 0.9959 0.9997 0.4580; 0.1614 0.2530 0.4774; 0.9894 0.1703 0.6536; 0.1454 0.4128 0.7012; 0.9916 0.6917 0.2073; 0.1599 0.9388 0.2447; 0.9819 0.4979 0.4652; 0.9759 0.6632 0.7139; 0.1545 0.9238 0.7211; 0.3361 0.1669 0.2320; 0.4968 0.3957 0.2399; 0.5088 0.2444 0.4951; 0.3312 0.5046 0.9622; 0.5023 0.7286 0.9160; 0.5138 0.9297 0.2279; 0.5133 0.7433 0.5103; 0.5124 0.8976 0.7196; 0.8365 0.2461 0.9832; 0.6628 0.1534 0.2760; 0.6831 0.9904 0.5228; 0.8227 0.2481 0.4634; 0.6843 0.1657 0.7021; 0.8422 0.4120 0.6913; 0.6509 0.4988 0.9736; 0.8343 0.9335 0.2258; 0.6750 0.4995 0.4752; 0.8207 0.7472 0.4828; 0.6826 0.6618 0.7121; 0.8663 0.9158 0.6903", "Gd": "0.1511 0.4041 0.2221; 0.9869 0.4853 0.9535; 0.1418 0.7855 0.9640; 0.1429 0.7548 0.4628; 0.3656 0.9926 0.0021; 0.5202 0.2539 0.9830; 0.3580 0.9997 0.4645; 0.3204 0.1587 0.7260; 0.5132 0.4191 0.7192; 0.3263 0.6681 0.1997; 0.3376 0.4897 0.4676; 0.3045 0.6699 0.7223; 0.7067 0.9950 0.9177; 0.8221 0.4084 0.2309; 0.8198 0.7622 0.9480; 0.6612 0.6749 0.2308", "N": "0.9867 0.0060 0.2622; 0.1687 0.2148 0.2687; 0.9926 0.1658 0.4707; 0.1305 0.4117 0.4391; 0.0159 0.0149 0.6767; 0.1347 0.2612 0.6743; 0.0069 0.2001 0.9699; 0.1908 0.4107 0.9851; 0.9858 0.5381 0.1909; 0.1443 0.7740 0.2244; 0.9593 0.6477 0.5116; 0.1596 0.9386 0.4213; 0.9937 0.4948 0.7298; 0.1157 0.7718 0.7003; 0.9908 0.6637 0.9109; 0.1596 0.9616 0.0416; 0.3539 0.0084 0.2389; 0.5040 0.2377 0.2215; 0.3370 0.1926 0.5045; 0.5334 0.3980 0.5043; 0.3321 0.9596 0.7247; 0.5296 0.2275 0.7502; 0.3202 0.1713 0.9516; 0.4905 0.4391 0.9432; 0.3460 0.4779 0.2433; 0.4888 0.7835 0.2000; 0.3487 0.6850 0.4722; 0.5357 0.8979 0.5388; 0.3035 0.4835 0.6839; 0.5183 0.7260 0.7218; 0.3297 0.6645 0.9485; 0.5249 0.8846 0.9058; 0.6709 0.9994 0.2358; 0.8281 0.2232 0.2771; 0.6565 0.1482 0.4647; 0.8308 0.4124 0.4519; 0.6993 0.0057 0.7030; 0.8296 0.2538 0.6659; 0.7020 0.1525 0.0090; 0.7844 0.3952 0.9695; 0.6356 0.4865 0.2668; 0.8447 0.7799 0.2033; 0.6644 0.6666 0.4548; 0.8455 0.9069 0.5018; 0.7049 0.5122 0.6767; 0.8214 0.7592 0.7271; 0.6428 0.6508 0.9844; 0.9193 0.9335 0.9127"}}, "notes_on_the_results": {"doubts": ["On the free path HSE06 has only a point at the r²SCAN+rVV10 top, and is much lower there. Its own top may lie elsewhere on that path and be higher."]}, "run_times": ["one route's r²SCAN+rVV10 relaxations and elastic bands in our DFT code, with starts and steps from PET-MAD (96 atoms): 3,351 s on 8 vCPUs (Intel Xeon).", "a search for paths with PET-MAD, and its r²SCAN+rVV10 saddles in our DFT code, 2 runs (96 atoms): 2,350 to 5,965 s each on 16 vCPUs (AMD EPYC).", "r²SCAN+rVV10 single points in our DFT code, with a search for lower electronic states and Bader charges (96 atoms): 1,245 s on 8 vCPUs (Intel Xeon).", "the phases, bands and saddle relaxed again in r²SCAN, in our DFT code, with steps from PET-MAD (96 atoms): 549 s on 8 vCPUs (AMD EPYC).", "r²SCAN single points in our DFT code, with a search for lower electronic states (96 atoms): 321 s on 8 vCPUs (Intel Xeon).", "the phases, bands and saddle relaxed again in PBEsol, in our DFT code, with steps from PET-MAD (96 atoms): 1,000 s on 8 vCPUs (Intel Xeon).", "PBEsol single points in our DFT code, with a search for lower electronic states (96 atoms): 181 s on 8 vCPUs (Intel Xeon).", "the phases, bands and saddle relaxed again in LDA, in our DFT code, with steps from PET-MAD (96 atoms): 1,337 s on 8 vCPUs (Intel Xeon).", "LDA single points in our DFT code, with a search for lower electronic states (96 atoms): 174 s on 8 vCPUs (Intel Xeon).", "HSE06 single points in our DFT code, with a search for lower electronic states (96 atoms): 1,115 s on 16 vCPUs (Intel Xeon).", "r²SCAN+rVV10 single points in our DFT code, with a search for lower electronic states and Berry phases (96 atoms): 594 s on 8 vCPUs (Intel Xeon).", "r²SCAN single points in our DFT code, with a search for lower electronic states and Berry phases (96 atoms): 523 s on 8 vCPUs (Intel Xeon).", "PBEsol single points in our DFT code, with a search for lower electronic states and Berry phases (96 atoms): 410 s on 8 vCPUs (Intel Xeon).", "LDA single points in our DFT code, with a search for lower electronic states and Berry phases (96 atoms): 299 s on 8 vCPUs (Intel Xeon)."]}